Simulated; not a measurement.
{"formula": "Bi1.889Au0.111Se3", "space_group": "R-3m", "property": "random alloy", "of": {"alloy": "(Bi1-xAux)2Se3", "x": 0.056}, "method": {"name": "r²SCAN+rVV10 on a special quasirandom cell of 90 atoms, at 0 K and without the entropy of mixing", "program": "The DFT code, and icet 4.0 for the arrangement", "known_error": "We have no test on such alloys, and in our tests on six alloys of two metals, the mixing energy missed the measured or fitted one by 17 meV per atom on average, and by 48 in Cu–Au."}, "notes": ["In our tests two codes' mixing energies differed by up to 1.3 meV per atom, which here would be 0.06 eV in the interaction parameter.", "Neither end member was found to have moments, and the cell was calculated without spin.", "The cell holds only 2 Au atoms, so it is a rough stand-in for a random alloy.", "The distances are means over each shared site's 6 nearest atoms in the structure that is given, and leave out any bond that the cell has formed since.", "The formation energy is relative to rhombohedral Bi, fcc Au and trigonal Se.", "Our list of phases has no other structure of this formula, so none was compared."], "caution": "Some of these results are doubtful; see the notes after them.", "structure": {"cell": {"a": 4.126, "c": 29.219}, "sites": [[{"Bi": 0.944, "Au": 0.056}, "6c", 0, 0, 0.4015], ["Se", "3a", 0, 0, 0], ["Se", "6c", 0, 0, 0.2136]], "relaxed_in": "r²SCAN+rVV10", "starting_structure": "one between the relaxed Bi2Se3 and Au2Se3, both begun in the structure of Bi2Se3, which is a measured one from the Crystallography Open Database"}, "values": {"mixing_energy_meV_per_atom": 25.7, "interaction_parameter_eV_per_shared_site": 1.224, "formation_energy_eV_per_atom": -0.386, "density_g_per_cm3": 7.56, "volume_Å3_per_atom": 28.72, "volume_above_vegards_law_percent": 0.6, "mean_lengths_of_the_given_structures_bonds_Å": {"Bi–Se": 2.96, "Au–Se": 3.25}}, "ground_state": {"method": "r²SCAN+rVV10", "program": "dft", "energy_above_hull_meV_per_atom": 32}, "notes_on_the_results": {"notes": ["The cell didn't keep the structure that is given, since its atoms moved up to 1.3 Å from their sites, so its values are those of a distorted form.", "The cell has no gap in r²SCAN+rVV10, so HSE06 wasn't run.", "By a learned potential, Au2Se3 would distort in this structure and gain 59 meV per atom. Its energy and volume leave that out, while the alloy's cell was free to distort, so the mixing energy may be too low, and the departure from Vegard's law may be the distortion's.", "Among measured and predicted phases the hull is of Bi2Se3 (R-3m), AuSe (C2/m) and Se, and lies 6 meV per atom below the end members in this structure, from which the mixing energy is taken.", "The mixing energy takes the end members on the cell's own k-points, and would be 25.1 meV per atom with them on their usual meshes. In our tests on small cells of metals, the k-points left errors of up to 4 meV per atom in the mixing energy.", "The structure is the supercell's average, in Bi2Se3's symmetry, and the atoms lie up to 1.25 Å from its sites. A learned potential took the relaxation's first steps, and DFT finished it."]}, "run_times": {"this_property": ["r²SCAN+rVV10 single point, 14 runs: from 5 s (5 atoms, 100 k-points) to 68 s (5 atoms, 432 k-points, spin-polarised, light settings) on 4 vCPUs, summing to 5.2 min.", "r²SCAN+rVV10 single point, 4 runs: from 13 s to 30 s (both of those: 5 atoms, 864 k-points) on 16 vCPUs, summing to 87 s.", "r²SCAN+rVV10 single point (90 atoms, 48 k-points): 29 min on 32 vCPUs (AMD EPYC).", "r²SCAN+rVV10 relaxation, 4 runs (5 atoms): from 38 s (196 k-points, 5 steps) to 64 s (400 k-points, 9 steps) on 4 vCPUs, summing to 3.4 min.", "r²SCAN+rVV10 relaxation, 3 runs: from 23 s (5 atoms, 338 k-points, 6 steps) to 40 min (90 atoms, 2×2×2 k-mesh, 8 steps) on 16 vCPUs, summing to 41 min.", "r²SCAN+rVV10 single point with band energies, 3 runs (5 atoms): from 9 s (200 k-points, bands at 7 k-points) to 11 s (18 k-points, bands at 12 k-points) on 4 vCPUs, summing to 31 s.", "r²SCAN+rVV10 single point with band energies (5 atoms, 400 k-points, bands at 276 k-points): 8 s on 16 vCPUs (Intel Xeon).", "r²SCAN+rVV10+SOC single point with band energies, 2 runs (5 atoms): 25 s (100 k-points, bands at 9 k-points) and 36 s (18 k-points, bands at 12 k-points) on 4 vCPUs (Intel Xeon).", "The learned potential PET-MAD, first guess at the structure, which DFT may not use (5 atoms): 11 s on 4 vCPUs (AMD EPYC).", "The learned potential PET-MAD, relaxations of the shaken end members, with the choice of their supercell (90 atoms): 1.9 min on 4 vCPUs (AMD EPYC).", "HSE06 single point with band energies, 3 runs (5 atoms, bands at 12 k-points): from 88 s (121 k-points) to 1.9 min (196 k-points) on 16 vCPUs (AMD EPYC), summing to 4.8 min.", "icet and the learned potential PET-MAD, search for a special quasirandom structure, and its relaxation to start DFT from (90 atoms): 82 s on 4 vCPUs (AMD EPYC).", "Together these used 29 vCPU-hours.", "Of these, the runs added for a random alloy's supercell used 29 vCPU-hours.", "Its runs, timed or not, include those on its pure end members."]}}